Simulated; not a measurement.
{"capacitor": "A film of tetragonal (P4mm) BaTiO₃ (001), 17 cation planes thick, ending in TiO₂, at the polar bulk's lattice, between Ni-ended NiAl(001) electrodes", "model": "It's a periodic stack at 0 K, which starts as one domain with abrupt, coherent interfaces, though the search may move their outermost anions. One slab of the electrode joins the film's top to the next image's bottom, which shorts the capacitor. The cell's area is 15.7 Å², each plane has 1 of the film's cations, and the electrodes are strained onto it. All but three planes at each face of the film move sideways as one, so in its middle the octahedra can't tilt, nor the film polarise in its plane. Each electrode is centred on the fourfold axis of a simple perovskite's cell, and the stack is held to whatever symmetry it has.", "method": "Plane-wave PAW DFT in VASP 6.6.1 at 520 eV, with 6 irreducible k-points, Gaussian smearing of 0.15 eV and no spin. For each face the learned potential PET-MAD proposed structures, from the registries that keep a simple perovskite's fourfold axis, at one orientation of the electrode. The whole stack's atoms and its third cell vector were then relaxed in r²SCAN+rVV10, with PET-MAD proposing the steps. Every other method is a single point on that structure. A barrier is the distance from the Fermi level to the film's band edge, extrapolated to its outermost cations along the straight line of the electrostatic potential at its middle's atoms, whose slope is the field. In a polar (001) fluorite that line is fitted with a tail from each face, which falls to 31% a plane, so its field is the one that the middle would have without the faces' distortions. r²SCAN+rVV10's edges are those of a crystal that repeats the film's middle, on a Γ-centred mesh and without spin–orbit coupling. Each other method's edges are those, moved by its difference from r²SCAN+rVV10 in the bulk. r²SCAN+rVV10, PBEsol, LDA and RPBE, whose gaps are too small, are each self-consistent in the whole stack. The values with HSE06's edges keep r²SCAN+rVV10's potential and Fermi level in the stack. The polarisation is the Berry phase of the crystal that repeats the middle, and the displacement field adds the electrons' response to the film's field, by PBEsol's optical permittivity. A layer's offset is null where it lacks a fifth or more of the bulk's anions. A contact is a pair within 1.2 times the sum of its covalent radii, and isn't a bond where anions lie between two metals.", "known_errors": "These ideal interfaces miss our marks against measured ones, which are rough, oxidised and full of defects. Our 52 barriers with HSE06's edges are a mean of 0.6 eV (28%) off, counting three that we couldn't calculate as wholly wrong, and their changes between electrodes 0.47 eV (94%), with 71% of signs right. In GaN the Fermi level always came out too near the valence band, by up to 1.2 eV. In our own tests, HSE06 in the whole stack differed from its edges alone by a mean of 0.15 eV, and by up to 0.7 (25%). An electrode twice as thick moved two stacks' barriers by up to 0.07 eV (3%), and Quantum ESPRESSO matched VASP's PBEsol barriers to a mean of 0.01 eV (under 1%). The barriers' changes on switching also miss our mark. Eight are a mean of 0.7 eV (130%) from measured ones, which is worse than guessing no change. SrRuO₃'s screening length on BaTiO₃ is 2.1 and 3.4 times two measured ones. An electrode twice as thick moved two stacks' changes by 0.05 eV (14 and 10%). Faces of nearly the same energy can have very different barriers, and the search can miss a lower one. Between HfO₂, Hf₀.₅Zr₀.₅O₂ and ZrO₂ on one electrode, beyond the usual shift between those films, 30% of the barriers differed by over 0.25 eV (14% of their mean), and the worst by 2.5 eV, which can reverse the change on switching. So such a difference may come from the face that was found, and not from the film or electrode.", "numerical_checks": "The relaxation took 10 DFT points, and left a largest force of 0.014 eV/Å. A single point with spin ended with no moment over 0.05 µB. A finer k-mesh moves PBEsol's barriers by up to 0.067 eV (3.7% of its gap), and the voltage across the film from -0.300 to -0.315 V (by 5%).", "doubts": ["Some of these results are doubtful; see the notes after them."], "the_film's_bulk": {"lattice": "stress-free", "atoms_in_its_cell": 5, "that_cell's_r²SCAN+rVV10_edges_A": [3.965, 3.965, 4.061], "angles_deg": [90.0, 90.0, 90.0], "gaps_eV": {"r²SCAN+rVV10": 2.23, "PBEsol": 1.83, "LDA": 1.78, "RPBE": 1.91, "TASK": 2.62, "HSE06": 3.33}, "the_polar_phase's_r²SCAN+rVV10_polarisation_across_the_film_uC_per_cm2": 34.4, "its_PBEsol_optical_permittivity": 5.65}, "the_electrodes": {"crystal": "CsCl-type NiAl", "face": "Ni-ended NiAl(001)", "r²SCAN+rVV10_bulk_a_b_c_A": [2.857, 2.857, 2.857], "principal_strains_to_fit_the_film_percent": [-1.8, -1.8], "atomic_planes": 7, "atoms_in_its_first_plane": {"Ni": 2}}, "on_switching": {"about": "The downward state is the upward one inverted. Each electrode keeps one registry in both polarities, but its bonding can change. The effective screening length is ε₀ times the barrier's change over the displacement field's, and is negative where that bonding outweighs the imperfect screening."}, "polarised_upwards": {"outcome": "It stays polar, with 78% of the bulk's polarisation across its middle.", "between_the_outermost_cation_planes_A": 32.11, "r²SCAN+rVV10_in_the_middle": {"upward_polarisation_of_its_structure_at_no_field_uC_per_cm2": 26.7, "upward_displacement_field_uC_per_cm2": 26.2, "strain_across_the_film_percent": -0.7}, "r²SCAN+rVV10_cation_planes_from_the_bottom": {"height_A": [0.0, 1.94, 4.04, 5.99, 8.08, 10.04, 12.12, 14.07, 16.15, 18.1, 20.18, 22.13, 24.19, 26.14, 28.18, 30.15, 32.11], "cations'_offset_above_their_layer's_anions_A": [0.11, 0.08, 0.12, 0.1, 0.11, 0.1, 0.11, 0.09, 0.11, 0.09, 0.11, 0.08, 0.1, 0.07, 0.07, 0.06, 0.04], "that_offset_in_the_bulk_A": [0.14, 0.13, 0.14, 0.13, 0.14, 0.13, 0.14, 0.13, 0.14, 0.13, 0.14, 0.13, 0.14, 0.13, 0.14, 0.13, 0.14], "states_at_the_Fermi_level_per_eV_and_cation": [0.19, 0.0044, 0.021, 0.00032, 0.0091, 0.00024, 0.028, 0.00065, 0.075, 0.0015, 0.16, 0.0029, 0.3, 0.0044, 0.37, 0.0081, 0.39], "cations'_mean_Bader_charge_e": [2.15, 1.57, 2.29, 1.56, 2.29, 1.56, 2.29, 1.56, 2.29, 1.56, 2.29, 1.56, 2.29, 1.56, 2.28, 1.56, 2.07]}, "r²SCAN+rVV10_interfaces": {"bottom": {"outermost_cations_to_the_electrode's_first_plane_A": 2.0, "that_plane's_buckling_A": 0.0, "outermost_non-metals'_heights_beyond_those_cations_A": {"O": [0.11, 0.11]}, "contacts_from_the_film_to_the_electrode": [{"pair": "O–Ni", "per_nm2": 12.7, "shortest_and_mean_A": [1.9, 1.9]}, {"pair": "Ti–Ni", "per_nm2": 25.4, "shortest_and_mean_A": [2.82, 2.82]}], "Bader_charge_of_the_electrode's_nearer_half_e_per_nm2": 1.54, "outermost_non-metals'_mean_Bader_charges_e": {"O": -1.22}, "search": "Of 4 structures relaxed on PET-MAD, no other was distinct and low enough to try in DFT."}, "top": {"outermost_cations_to_the_electrode's_first_plane_A": 1.86, "that_plane's_buckling_A": 0.0, "outermost_non-metals'_heights_beyond_those_cations_A": {"O": [-0.04, -0.04]}, "contacts_from_the_film_to_the_electrode": [{"pair": "O–Ni", "per_nm2": 12.7, "shortest_and_mean_A": [1.89, 1.89]}, {"pair": "Ti–Ni", "per_nm2": 25.4, "shortest_and_mean_A": [2.72, 2.72]}, {"pair": "Ti–Al", "per_nm2": 6.4, "shortest_and_mean_A": [3.22, 3.22]}], "Bader_charge_of_the_electrode's_nearer_half_e_per_nm2": 1.07, "outermost_non-metals'_mean_Bader_charges_e": {"O": -1.22}, "search": "Of 4 structures relaxed on PET-MAD, no other was distinct and low enough to try in DFT."}}, "r²SCAN+rVV10_structure": {"formula": "Ti9O26Ba8Ni8Al6", "cell_A": [[3.965, 0.0, 0.0], [0.0, 3.965, 0.0], [0.0, 0.0, 44.569]], "atoms_x_y_z_A": "Ni 3.97 1.98 -4.81; Ni 1.98 3.97 -4.81; Al 1.98 1.98 -3.37; Al 3.97 3.97 -3.37; Ni 3.97 1.98 -2.00; Ni 1.98 3.97 -2.00; O 1.98 3.97 -0.11; O 3.97 1.98 -0.11; Ti 1.98 1.98 0.00; O 1.98 1.98 1.86; Ba 3.97 3.97 1.94; O 1.98 3.97 3.92; O 3.97 1.98 3.92; Ti 1.98 1.98 4.04; O 1.98 1.98 5.90; Ba 3.97 3.97 5.99; O 1.98 3.97 7.96; O 0.00 1.98 7.96; Ti 1.98 1.98 8.08; O 1.98 1.98 9.94; Ba 3.97 3.97 10.04; O 1.98 3.97 12.01; O 3.97 1.98 12.01; Ti 1.98 1.98 12.12; O 1.98 1.98 13.98; Ba 3.97 3.97 14.07; O 1.98 3.97 16.04; O 3.97 1.98 16.04; Ti 1.98 1.98 16.15; O 1.98 1.98 18.02; Ba 3.97 3.97 18.10; O 1.98 3.97 20.07; O 3.97 1.98 20.07; Ti 1.98 1.98 20.18; O 1.98 1.98 22.05; Ba 3.97 3.97 22.13; O 1.98 0.00 24.09; O 3.97 1.98 24.09; Ti 1.98 1.98 24.19; O 1.98 1.98 26.07; Ba 3.97 3.97 26.14; O 1.98 3.97 28.11; O 3.97 1.98 28.11; Ti 1.98 1.98 28.18; O 1.98 1.98 30.09; Ba 3.97 3.97 30.15; O 1.98 3.97 32.08; O 3.97 1.98 32.08; Ti 1.98 1.98 32.11; Ni 3.97 1.98 33.97; Ni 1.98 3.97 33.97; Al 1.98 1.98 35.33; Al 3.97 3.97 35.33; Ni 3.97 1.98 36.78; Ni 1.98 3.97 36.78; Al 1.98 1.98 38.27; Al 3.97 3.97 38.27"}}, "notes_on_the_results": {"doubts": ["In this stack, in r²SCAN+rVV10 a band edge at a face is past the Fermi level, so carriers have spilled into the film and fill its middle. "]}, "run_times": ["r²SCAN+rVV10 relaxation of the film's bulk crystal in VASP (5 atoms): 494 s on 32 vCPUs (AMD EPYC).", "r²SCAN+rVV10, PBEsol, LDA, RPBE, TASK band edges of the film's bulk crystal in VASP (5 atoms): 51 s on 32 vCPUs (AMD EPYC).", "HSE06 band edges of the film's bulk crystal in VASP (5 atoms): 881 s on 32 vCPUs (AMD EPYC).", "r²SCAN+rVV10 Berry phases and PBEsol optical permittivity of the film's bulk crystal in VASP (5 atoms): 1,003 s on 32 vCPUs (AMD EPYC).", "r²SCAN+rVV10 relaxation of an electrode's bulk crystal in VASP (2 atoms): 205 s on 16 vCPUs (AMD EPYC).", "search for an interface's structure with the learned potential PET-MAD, 2 runs (32 atoms): 20 to 25 s each on 8 vCPUs (Intel Xeon).", "first relaxation of a capacitor with the learned potential PET-MAD (57 atoms): 18 s on 8 vCPUs (Intel Xeon).", "r²SCAN+rVV10 relaxation of a capacitor in VASP, with steps from PET-MAD, 2 runs (57 atoms): 621 to 1,360 s each on 32 vCPUs (AMD EPYC, Intel Xeon).", "r²SCAN+rVV10 single point of a capacitor in VASP, with Bader charges by critic2, 2 runs (57 atoms): 263 to 366 s each on 32 vCPUs (AMD EPYC, Intel Xeon).", "PBEsol, LDA, RPBE single points of a capacitor in VASP (57 atoms): 271 s on 32 vCPUs (AMD EPYC).", "PBEsol single point of a capacitor in VASP (57 atoms): 212 s on 32 vCPUs (AMD EPYC).", "r²SCAN+rVV10 single point of a capacitor with spin in VASP (57 atoms): 787 s on 32 vCPUs (AMD EPYC).", "single points of a capacitor in VASP, with no result: 405 s on 32 vCPUs (Intel Xeon).", "r²SCAN+rVV10 band edges and Berry phase of a crystal that repeats the film's middle in VASP (5 atoms): 80 s on 32 vCPUs (Intel Xeon)."]}